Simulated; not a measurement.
{"material": "amorphous SiO₂/largely crystalline HfO₂ with an oxide layer of 75% Mg and 25% Pr", "family": "dipole layers between amorphous silica and largely crystalline hafnia", "design": {"dopant": "Mg", "codopant": "Pr", "share": 25}, "added_cations_1e14_per_cm2": {"Mg": 5.44, "Pr": 1.81}, "method": "Learned potentials made this structure. NEP89 quenched the two films, and PET-MAD relaxed them, and then, with every mass set to 25 u, melted the middle of the stack at 5000 K, held it at 3200 K for 4.5 ps, cooled it to 1400 K in 9 ps and then to 100 K, and relaxed it. r²SCAN in our DFT code at 500 eV (PAW, Γ point, dipole correction) then relaxed it for up to 12 steps, towards 0.12 eV/Å. Atoms tagged 0 stayed where the potentials put them, and those tagged 2 moved as one body. The undoped stacks' and crystalline oxides' values were calculated beforehand in our DFT code, with the same PAW files. A threshold shift is the vacuum step of a blank, which is the same stack with a layer of HfO₂, less this stack's. The learned potential is poor for open 4f shells, so it melted La in place of Pr, and only the DFT relaxation tells the two apart. There Pr is trivalent, with its 4f electrons held in the core, so their levels are left out of the gap.", "check_against_measurements": "This method missed its check: for six elements, differences between mean shifts were 0.32 V off, where 0.25 was allowed and predicting no change gives 0.44. That supports a large change's direction, and not its size. The other quantities are unchecked. No measured shift was compared for Pr.", "limits": "There is no silicon channel, gate metal or fixed charge, and the layer was put at the interface by hand. The potentials have no explicit long-range electrostatics. PET-MAD's energies favour large dipoles more than r²SCAN's do, so it probably exaggerates differences between layers. The slab's free faces can set its gap. The melt's height is fixed by an assumed volume for each oxide, which the added thickness mostly repeats.", "note": "This is one small glass. Its step scatters from glass to glass by 0.6 to 1.2 V, depending on the layer, so only the mean of many is a prediction. A state's shares are as our DFT code divides it among the atoms, and another division would give other shares.", "caution": "Some of these results are doubtful; see the notes after them.", "zero_of_the_shifts": "The blank only adds HfO₂ to HfO₂, which should shift nothing, yet its vacuum step lies 0.26 ± 0.05 V from that of the stack with no layer, for an unknown cause. So the zero of these shifts is unsure by about that much, and those from the blank were mostly more negative than the measured ones.", "threshold_shift_of_all_cells_V": {"mean": -0.412, "standard_error": 0.072, "cells": 128, "mean_from_the_stack_with_no_layer": -0.147}, "r2SCAN": {"vacuum_step_hafnia_less_silica_eV": -1.439, "slab_gap_eV": 4.206, "highest_filled_state_shares": {"O": 0.95, "Si": 0.03, "Hf": 0.0, "Mg": 0.01, "Pr": 0.01}, "lowest_empty_state_shares": {"O": 0.5, "Si": 0.01, "Hf": 0.42, "Mg": 0.06, "Pr": 0.02}, "threshold_shift_V": -0.39, "largest_force_left_eV_per_angstrom": 0.071, "dopants": {"Mg": {"effective_coordination_number": 3.93, "oxygen_bond_angstrom": 2.008, "share_of_its_oxygens_on_Si": 0.58, "share_of_its_oxygens_on_Hf": 0.58}, "Pr": {"effective_coordination_number": 5.5, "oxygen_bond_angstrom": 2.461, "share_of_its_oxygens_on_Si": 0.55, "share_of_its_oxygens_on_Hf": 0.55}}, "Si_O_Si_bridges": 42, "oxygens_on_one_Si": 12, "O_O_bonds": 0}, "structure_from_the_learned_potentials": {"cell_angstrom": [10.5, 10.5, 28.0], "elements": "O O Si O O Si O O O O Si Si O Si O O Si Si Si O Si O O O Si Si O O O O Si Si O O O O Si O O O O O Si O Si Si O Si O O O O Si O O O O O O O O Si O Si Si Si O O Si O O O O O Hf O O O O O O Hf Hf Hf Hf O Hf Hf O O O O O O O Hf O Hf O O O O O O Hf O Hf Hf O O Hf O Hf O O O O O Hf Hf Hf O O Hf O O O Hf O O O Hf Hf O O Hf O O O O Hf Hf O O O Mg Mg O O O O Mg Pr O O Mg Mg O Mg Pr O", "tags": "10011100110111100111001010010100011010000001010000110001011001111111010121122121211112211111222221211221122211222122111111112222111221221211222211111111111111111", "positions_angstrom": [[9.185, 3.226, 12.283], [4.109, 6.675, 7.226], [1.584, 4.051, 7.749], [10.145, 9.87, 12.524], [6.009, 7.013, 11.437], [1.102, 5.597, 10.395], [2.352, 7.379, 5.473], [8.678, 5.124, 7.366], [3.418, 1.328, 10.262], [8.824, 3.323, 9.479], [1.629, 8.667, 6.193], [6.007, 5.532, 12.03], [1.71, 0.762, 12.2], [1.973, 8.522, 9.429], [6.459, 9.672, 11.836], [1.655, 8.47, 7.819], [7.398, 9.168, 8.282], [9.282, 9.528, 13.896], [6.982, 0.105, 10.666], [3.254, 2.932, 12.295], [3.836, 0.393, 6.051], [2.869, 3.189, 7.281], [4.498, 5.206, 12.7], [0.127, 3.354, 7.585], [3.386, 4.449, 11.757], [7.943, 5.652, 6.002], [7.91, 9.407, 5.182], [0.946, 9.579, 10.189], [6.96, 10.434, 7.362], [1.628, 7.022, 9.915], [5.672, 6.67, 7.646], [6.789, 10.482, 5.741], [5.194, 10.15, 5.501], [3.459, 8.855, 9.849], [4.657, 8.386, 13.408], [5.534, 3.272, 6.407], [0.463, 0.102, 11.331], [0.074, 8.82, 5.705], [6.182, 8.06, 8.341], [6.534, 6.389, 6.314], [7.602, 4.289, 5.13], [2.514, 9.981, 5.799], [3.943, 3.288, 6.052], [5.646, 0.224, 9.709], [9.007, 8.393, 5.908], [4.261, 9.86, 13.993], [3.984, 0.674, 7.656], [2.973, 6.073, 6.22], [8.116, 2.613, 7.033], [3.692, 1.853, 5.297], [10.158, 1.338, 10.665], [1.508, 4.424, 9.34], [9.042, 3.619, 7.88], [3.614, 4.779, 5.397], [7.008, 1.477, 5.097], [3.94, 4.573, 10.235], [8.846, 6.849, 5.355], [1.962, 5.219, 11.812], [6.351, 4.351, 10.949], [8.65, 8.45, 7.506], [5.913, 5.393, 8.614], [4.549, 1.244, 9.087], [7.606, 1.531, 11.023], [8.97, 2.457, 10.872], [3.174, 1.37, 11.866], [5.406, 4.222, 9.625], [7.127, 5.512, 13.194], [5.294, 2.717, 9.023], [7.038, 2.917, 5.867], [7.938, 9.678, 9.703], [1.665, 5.462, 6.971], [4.187, 0.541, 12.842], [0.395, 5.976, 22.897], [9.132, 0.743, 17.168], [2.782, 4.221, 18.777], [8.035, 7.717, 20.888], [5.315, 0.722, 21.083], [1.548, 5.722, 18.126], [8.08, 2.465, 22.843], [3.929, 9.449, 19.087], [0.39, 2.476, 22.902], [4.992, 9.577, 17.263], [2.468, 7.688, 18.619], [10.459, 6.072, 16.651], [5.351, 6.024, 17.625], [0.388, 9.479, 22.903], [6.788, 4.216, 22.47], [7.981, 7.54, 18.812], [8.943, 9.464, 19.118], [6.727, 5.934, 19.166], [6.331, 8.062, 17.744], [9.279, 5.98, 19.252], [8.035, 4.214, 20.885], [8.08, 9.462, 22.849], [5.314, 4.222, 21.08], [1.537, 7.727, 22.474], [0.065, 0.724, 21.086], [2.524, 0.736, 18.684], [2.785, 7.733, 20.887], [3.836, 2.395, 19.345], [6.817, 2.626, 18.781], [8.035, 0.714, 20.89], [5.314, 7.725, 21.082], [8.868, 5.515, 15.255], [7.055, 4.752, 15.152], [0.063, 7.726, 21.087], [4.199, 2.472, 21.369], [6.786, 7.717, 22.473], [8.305, 0.301, 14.142], [5.355, 5.968, 15.536], [1.535, 0.726, 22.477], [8.084, 5.961, 22.843], [9.451, 2.471, 21.372], [6.967, 4.741, 17.131], [5.638, 2.47, 22.897], [2.831, 9.478, 22.848], [1.553, 2.65, 18.298], [9.313, 2.437, 19.208], [8.108, 4.271, 18.748], [10.4, 9.395, 17.368], [10.458, 2.294, 17.064], [7.325, 2.776, 15.009], [3.865, 7.698, 17.066], [7.941, 0.941, 18.801], [2.786, 4.225, 20.884], [2.836, 5.977, 22.838], [2.833, 2.48, 22.846], [9.453, 5.971, 21.371], [1.215, 0.506, 17.01], [4.274, 4.207, 17.469], [3.888, 6.097, 19.222], [9.449, 9.474, 21.375], [6.784, 0.717, 22.474], [6.514, 0.393, 17.446], [5.642, 5.97, 22.894], [4.203, 5.973, 21.366], [9.204, 7.647, 17.169], [0.065, 4.221, 21.086], [1.315, 9.417, 18.947], [10.332, 9.492, 15.162], [1.54, 4.224, 22.472], [4.198, 9.474, 21.373], [5.638, 9.47, 22.901], [2.786, 0.731, 20.891], [10.1, 5.702, 10.89], [6.677, 8.14, 12.996], [5.019, 8.588, 10.821], [3.91, 0.828, 17.273], [0.998, 6.038, 14.938], [9.734, 4.184, 17.304], [2.816, 9.631, 14.701], [8.993, 2.188, 13.965], [3.129, 7.057, 14.913], [8.54, 8.113, 13.614], [5.373, 10.155, 15.181], [5.117, 2.379, 17.87], [1.277, 0.368, 14.967], [1.236, 7.877, 16.944], [7.002, 0.837, 15.478], [9.696, 5.831, 13.08], [0.158, 2.119, 15.102]]}, "structure_after_r2SCAN": {"cell_angstrom": [10.5, 10.5, 28.0], "elements": "O O Si O O Si O O O O Si Si O Si O O Si Si Si O Si O O O Si Si O O O O Si Si O O O O Si O O O O O Si O Si Si O Si O O O O Si O O O O O O O O Si O Si Si Si O O Si O O O O O Hf O O O O O O Hf Hf Hf Hf O Hf Hf O O O O O O O Hf O Hf O O O O O O Hf O Hf Hf O O Hf O Hf O O O O O Hf Hf Hf O O Hf O O O Hf O O O Hf Hf O O Hf O O O O Hf Hf O O O Mg Mg O O O O Mg Pr O O Mg Mg O Mg Pr O", "tags": "10011100110111100111001010010100011010000001010000110001011001111111010121122121211112211111222221211221122211222122111111112222111221221211222211111111111111111", "positions_angstrom": [[9.15, 3.286, 12.192], [4.109, 6.675, 7.226], [1.584, 4.051, 7.749], [10.054, 9.892, 12.328], [5.928, 6.971, 11.176], [1.121, 5.667, 10.322], [2.352, 7.379, 5.473], [8.678, 5.124, 7.366], [3.354, 1.415, 10.158], [8.756, 3.356, 9.457], [1.629, 8.667, 6.193], [5.937, 5.537, 11.848], [1.65, 0.755, 12.097], [1.994, 8.576, 9.402], [6.463, 9.615, 11.837], [1.655, 8.47, 7.819], [7.398, 9.168, 8.282], [9.219, 9.461, 13.675], [6.967, 0.077, 10.683], [3.18, 2.925, 12.257], [3.836, 0.393, 6.051], [2.869, 3.189, 7.281], [4.456, 5.201, 12.579], [0.127, 3.354, 7.585], [3.335, 4.42, 11.663], [7.943, 5.652, 6.002], [7.91, 9.407, 5.182], [0.882, 9.596, 10.07], [6.96, 10.434, 7.362], [1.797, 7.059, 9.934], [5.672, 6.67, 7.646], [6.789, 10.482, 5.741], [5.194, 10.15, 5.501], [3.435, 9.042, 9.829], [4.479, 8.299, 12.996], [5.534, 3.272, 6.407], [0.41, 0.132, 11.187], [0.074, 8.82, 5.705], [6.182, 8.06, 8.341], [6.534, 6.389, 6.314], [7.602, 4.289, 5.13], [2.514, 9.981, 5.799], [3.943, 3.288, 6.052], [5.622, 0.25, 9.76], [9.007, 8.393, 5.908], [4.156, 9.739, 13.698], [3.984, 0.674, 7.656], [2.973, 6.073, 6.22], [8.116, 2.613, 7.033], [3.692, 1.853, 5.297], [10.156, 1.408, 10.546], [1.514, 4.447, 9.325], [9.042, 3.619, 7.88], [3.614, 4.779, 5.397], [7.008, 1.477, 5.097], [3.914, 4.504, 10.152], [8.846, 6.849, 5.355], [1.929, 5.219, 11.755], [6.315, 4.269, 10.898], [8.65, 8.45, 7.506], [5.913, 5.393, 8.614], [4.549, 1.238, 9.067], [7.622, 1.498, 11.054], [8.934, 2.471, 10.808], [3.103, 1.386, 11.75], [5.394, 4.179, 9.554], [7.057, 5.645, 13.007], [5.325, 2.686, 8.948], [7.038, 2.917, 5.867], [7.933, 9.697, 9.696], [1.665, 5.462, 6.971], [4.136, 0.507, 12.65], [0.251, 5.883, 22.542], [9.039, 0.649, 16.852], [2.639, 4.134, 18.434], [7.891, 7.624, 20.534], [5.171, 0.629, 20.729], [1.404, 5.625, 17.825], [7.936, 2.372, 22.488], [3.815, 9.361, 18.74], [0.246, 2.383, 22.548], [4.873, 9.452, 16.926], [2.338, 7.595, 18.283], [10.312, 5.989, 16.378], [5.211, 5.94, 17.302], [0.244, 9.386, 22.549], [6.643, 4.124, 22.115], [7.856, 7.458, 18.46], [8.832, 9.364, 18.793], [6.614, 5.829, 18.804], [6.194, 7.939, 17.415], [9.148, 5.892, 18.883], [7.891, 4.121, 20.53], [7.936, 9.369, 22.494], [5.17, 4.129, 20.725], [1.393, 7.634, 22.12], [-0.079, 0.631, 20.732], [2.444, 0.65, 18.33], [2.641, 7.64, 20.533], [3.736, 2.316, 18.986], [6.688, 2.5, 18.424], [7.891, 0.62, 20.536], [5.17, 7.632, 20.727], [8.709, 5.402, 15.052], [6.907, 4.657, 14.864], [-0.081, 7.633, 20.733], [4.055, 2.379, 21.014], [6.642, 7.624, 22.118], [8.216, 0.2, 13.949], [5.245, 5.932, 15.222], [1.391, 0.634, 22.123], [7.94, 5.868, 22.488], [9.306, 2.378, 21.017], [6.748, 4.549, 16.813], [5.494, 2.377, 22.542], [2.687, 9.385, 22.493], [1.44, 2.553, 17.995], [9.178, 2.338, 18.87], [7.968, 4.158, 18.396], [10.3, 9.314, 17.06], [10.349, 2.197, 16.777], [7.136, 2.675, 14.683], [3.725, 7.597, 16.724], [7.818, 0.827, 18.453], [2.642, 4.132, 20.529], [2.692, 5.884, 22.484], [2.689, 2.387, 22.491], [9.308, 5.878, 21.016], [1.132, 0.427, 16.699], [4.084, 4.14, 17.085], [3.762, 6.003, 18.882], [9.304, 9.38, 21.02], [6.64, 0.624, 22.12], [6.428, 0.212, 17.116], [5.498, 5.877, 22.539], [4.059, 5.88, 21.011], [9.065, 7.585, 16.824], [-0.08, 4.128, 20.731], [1.214, 9.336, 18.624], [10.291, 9.429, 14.905], [1.396, 4.131, 22.118], [4.054, 9.381, 21.018], [5.493, 9.377, 22.546], [2.642, 0.638, 20.536], [10.102, 5.826, 10.703], [6.688, 7.959, 12.829], [4.89, 8.606, 10.905], [3.836, 0.742, 16.911], [0.851, 5.948, 14.648], [9.608, 4.074, 17.006], [2.726, 9.502, 14.422], [8.868, 2.105, 13.767], [3.033, 6.947, 14.561], [8.558, 8.014, 13.388], [5.294, 9.939, 14.862], [4.988, 2.352, 17.485], [1.211, 0.31, 14.665], [1.094, 7.763, 16.651], [6.827, 0.726, 15.152], [9.634, 5.74, 12.904], [0.058, 2.046, 14.824]]}, "notes_on_the_results": {"known_limit": "Where our DFT code holds a lanthanide's 4f shell in the core, it uses pslibrary's PAW files with an added f projector. That projector was set by agreement with VASP, so a repeat in VASP isn't wholly independent. "}, "run_times": ["melt and quench of 2 cells with the learned potential PET-MAD, 64 runs (161 atoms): 2,188 to 4,863 s each on 4 vCPUs (AMD EPYC, Intel Xeon).", "r²SCAN relaxation in our DFT code, 128 runs (161 atoms): 121 to 919 s each on 16 vCPUs (AMD EPYC, Intel Xeon).", "HSE06 single point in our DFT code, 4 runs (161 atoms): 596 to 662 s each on 16 vCPUs (AMD EPYC)."]}